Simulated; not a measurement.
{"formula": "Hf0.233Ta0.767C", "space_group": "Fm-3m", "property": "random alloy", "of": {"alloy": "Hf1-xTaxC", "x": 0.767}, "method": {"name": "r²SCAN on a special quasirandom cell of 60 atoms, at 0 K and without the entropy of mixing", "program": "The DFT code, and icet 4.0 for the arrangement", "known_error": "We have no test on such alloys, and in our tests on six alloys of two metals, the mixing energy missed the measured or fitted one by 17 meV per atom on average, and by 48 in Cu–Au."}, "notes": ["Neither end member was found to have moments, and the cell was calculated without spin.", "The distances are means over each shared site's 6 nearest atoms.", "The formation energy is relative to hcp Hf, bcc Ta and graphite.", "Our list of phases has no other structure of this formula, so none was compared."], "structure": {"cell": {"a": 4.499}, "sites": [[{"Hf": 0.233, "Ta": 0.767}, "4a", 0, 0, 0], ["C", "4b", 0.5, 0.5, 0.5]], "relaxed_in": "r²SCAN", "starting_structure": "one between the relaxed HfC and TaC, both begun in the structure of HfC, which is a calculated one from the Materials Project"}, "values": {"mixing_energy_meV_per_atom": -18.0, "interaction_parameter_eV_per_shared_site": -0.201, "formation_energy_eV_per_atom": -0.799, "density_g_per_cm3": 14.04, "volume_Å3_per_atom": 11.38, "volume_above_vegards_law_percent": -0.3, "mean_nearest_neighbour_distances_Å": {"Hf–C": 2.27, "Ta–C": 2.24}}, "ground_state": {"method": "r²SCAN", "program": "dft", "energy_above_hull_meV_per_atom": 4}, "notes_on_the_results": {"notes": ["Among measured and predicted phases the hull is of HfTa5C6 (C2/m) and HfTaC2 (R-3m), and lies 22 meV per atom below the end members in this structure, from which the mixing energy is taken.", "The mixing energy takes the end members on the cell's own k-points, and would be −17.5 meV per atom with them on their usual meshes. In our tests on small cells of metals, the k-points left errors of up to 4 meV per atom in the mixing energy.", "The structure is the supercell's average, in HfC's symmetry, and the atoms lie up to 0.05 Å from its sites. A learned potential took the relaxation's first steps, and DFT finished it."]}, "run_times": {"this_property": ["r²SCAN single point, 10 runs (2 atoms): from 1 s (13×13×13 k-mesh, light settings) to 16 s (4,500 k-points) on 4 vCPUs (Intel Xeon), summing to 51 s.", "r²SCAN single point (60 atoms, 150 k-points): 6.0 min on 16 vCPUs (Intel Xeon).", "r²SCAN relaxation, 4 runs (2 atoms): from 4 s (16×16×16 k-mesh, 3 steps) to 12 s (20×20×20 k-mesh, 4 steps) on 4 vCPUs (Intel Xeon), summing to 31 s.", "r²SCAN relaxation (60 atoms, 64 k-points, 6 steps): 20 min on 16 vCPUs (AMD EPYC).", "r²SCAN single point with band energies, 2 runs (2 atoms): 3 s (2,000 k-points, bands at 298 k-points) and 4 s (12×12×12 k-mesh, bands at 256 k-points) on 4 vCPUs (Intel Xeon).", "r²SCAN single point with density of states (2 atoms, 5,488 k-points): 3 s on 4 vCPUs (AMD EPYC).", "r²SCAN+SOC single point with density of states (2 atoms, 5,488 k-points): 10 s on 4 vCPUs (AMD EPYC).", "The learned potential PET-MAD, first guess at the structure, which DFT may not use (2 atoms): 13 s on 4 vCPUs (AMD EPYC).", "The learned potential PET-MAD, relaxations of the shaken end members, with the choice of their supercell (60 atoms): 29 s on 4 vCPUs (AMD EPYC).", "icet and the learned potential PET-MAD, search for a special quasirandom structure, and its relaxation to start DFT from (60 atoms): 35 s on 4 vCPUs (AMD EPYC).", "Together these used 7.1 vCPU-hours.", "Of these, the runs added for a random alloy's supercell used 7.0 vCPU-hours.", "Its runs, timed or not, include those on its pure end members."]}}